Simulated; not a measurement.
{"film": "amorphous In–Ga–Zn oxide (In:Ga:Zn = 3:2:1)", "defect": "one added H", "method": "Plane-wave PAW DFT in VASP 6.6.1, with the potentials In_d, Ga_d_GW, Zn, O and H, at 450 eV, in a periodic amorphous cell of about 72 metal atoms, made self-consistent at the one k-point (¼, ¼, ¼). Each run begins with a rough one in PBEsol, which in a charged cell gives a BRMIX warning, as it starts from neutral atoms. Every run is a single point at a structure that r²SCAN relaxed in our DFT code, in a cell that a learned potential had quenched. A defect's structure is a minimum from a search about one site. It needn't be the lowest there, nor its charge the stable one. The cell has one defect for about 100 O, and a uniform background cancels any charge. Its O are matched to the perfect film's by the least movement, which also names any vacant site, and a distance from the defect is from the nearest of that site and its H. The O K edge is the absorption of X-rays by one O's 1s electron, in the dipole approximation, as the mean of three polarisations. The cell is made self-consistent, without spin, with a whole 1s electron or half of one taken from that O and from the cell, in the meta-GGA r²SCAN or LAK. With that density held, the empty levels are found at four special k-points. A line's energy is its level, plus the cost in total energy of the whole hole in the same functional, plus one constant for each method, which puts crystalline ZnO's highest peak at 537.6 eV, the median of seven published spectra, which span 1.1 eV. Lines are Gaussians, 1 eV wide at half height, and there are no vibrations or excitations of a second electron. Everything is for 528 to 548 eV. The edge is where the cross-section first reaches 0.25 Mb, the mean energy is weighted by it, and a peak is a maximum that stands out by 3% of the highest. An initial-state shift is the depth of r²SCAN's 1s level with no hole, less the mean in the perfect cell. For that, the levels of the half of the atoms that lie furthest from the defect are aligned with the perfect cell's. The O is the hydroxyl's, or at a vacancy the one within 4 Å whose level the vacancy changes most, up or down. It's compared with the O at the same site of the perfect film. A film's spectrum would be the mean over all its O. The initial-state shifts aren't corrected for the charged defect's periodic images or background. In, Ga and Zn count as bonded to O within 2.65, 2.35 and 2.5 Å, and to H within 2.45, 2.2 and 2.25, and H to O within 1.3.", "film's_making": "The film is modelled by 8 cubic, periodic and stoichiometric cells of 174 atoms, with no surface and no hydrogen of their own. A learned potential cooled each from a melt, at 10 K/ps from 1,900 to 700 K, at no pressure. r²SCAN relaxed the cells to zero pressure, though a cube keeps a shear stress of about 1 GPa, and aged them: it put a vacancy (neutral, and +2) or a proton at each O, or a hydride beside each metal atom, relaxed, undid that and relaxed again, and kept any form that was over 0.04 eV lower with no O–O or metal–metal bond. A wider search can still find lower ones. A sputtered or ALD film isn't made so, and its structure may differ.", "known_errors": "At three sites in r²SCAN with a whole hole, a 3×3×3 mesh in place of the four k-points changed the cross-section by 1% on average, and moved the edge and peaks by at most 0.1 eV, though a faint peak can come or go. No larger cell was tried, and no second code has repeated a spectrum.", "lab_check": "Six measured peaks of crystalline β-Ga₂O₃, In₂O₃ and Mg(OH)₂ were compared with our nearest ones. On the scale that we had fixed beforehand, from the highest peaks of ZnO and MgO, r²SCAN's with a whole hole were 1.0 eV off on average, or 30% of the peaks' spacing, which misses our bar of 15%. That matched different peaks of MgO, so after seeing the spectra we set the scale here on ZnO alone. On it the miss is 0.5 eV (15%) with a whole hole in either functional, which is no fresh test. Half a hole does as well on the oxides, but gives no separate first peak in the hydroxide. The heights weren't checked, and we found no measured spectrum of a film like these or of a defect.", "series": "O K edges: added H atoms in amorphous In–Ga–Zn oxide (In:Ga:Zn = 3:2:1)", "cell": {"name": "cell 6, site 85", "atoms_with_no_defect": "In36 Ga24 Zn12 O102", "side_Å": 13.09, "film's_density_g/cm³": 6.15}, "charge": "+1", "hydrogen_is": "a hydroxyl", "atoms_within_4_Å_of_the_defect_or_described_below,_by_their_numbers_in_this_cell,_xyz_in_Å": "H 174: 0.00 0.00 0.00; O 131: 0.95 0.22 0.04; O 96: -1.65 0.52 -0.44; O 119: -0.55 -1.72 1.46; In 20: -0.31 1.88 -1.34; In 3: 1.58 -1.31 1.45; In 10: -2.10 -0.32 1.45; O 155: 0.03 -1.79 -1.91; Zn 66: -1.60 -0.81 -1.98; In 2: 1.93 -0.80 -1.85; Zn 65: 1.88 1.86 1.05; O 98: 1.27 1.21 -2.44; O 156: 0.46 3.03 0.24; O 85: 2.43 -2.12 -0.24; O 162: -2.00 1.66 2.11; O 116: 2.74 0.40 1.97; O 86: -1.26 0.81 -3.22; Ga 53: -0.91 -3.48 0.97; Zn 71: -0.65 3.33 1.84; In 15: -3.23 2.28 0.18", "O": "atom 131", "is": "a hydroxyl's O", "neighbours_(and_how_many_O_each_metal_has)": "Zn at 2.14 Å (5 O), In at 2.18 Å (5 O), In at 2.36 Å (6 O), In at 2.50 Å (6 O); H at 0.978 Å", "from_the_defect_Å": 0.98, "in_the_perfect_film": "Zn at 2.01 Å (5 O), In at 2.11 Å (5 O), In at 2.17 Å (6 O), In at 2.26 Å (6 O)", "moved_from_there_Å": 0.1, "initial-state_shift_in_r²SCAN_eV": 0.54, "of_which_the_change_from_the_perfect_film_eV": 1.28, "absorption_in_the_perfect_film": {"cross-section_in_Mb_at_every_0.5_eV_from_528_eV": {"r²SCAN, whole hole": "0.00 0.00 0.00 0.00 0.01 0.05 0.13 0.25 0.40 0.58 0.71 0.69 0.59 0.59 0.69 0.70 0.69 0.71 0.74 0.84 0.92 0.90 0.87 0.78 0.68 0.62 0.57 0.48 0.41 0.38 0.37 0.38 0.41 0.43 0.39 0.33 0.29 0.28 0.27 0.27 0.31", "r²SCAN, half a hole": "0.00 0.00 0.00 0.01 0.05 0.11 0.18 0.28 0.43 0.63 0.72 0.64 0.56 0.64 0.69 0.69 0.72 0.75 0.81 0.88 0.97 1.13 1.14 0.96 0.86 0.83 0.77 0.65 0.54 0.49 0.47 0.49 0.54 0.53 0.46 0.39 0.36 0.32 0.30 0.34 0.37", "LAK, whole hole": "0.00 0.00 0.00 0.00 0.02 0.07 0.15 0.26 0.40 0.56 0.66 0.65 0.58 0.61 0.69 0.67 0.67 0.68 0.72 0.83 0.88 0.85 0.82 0.74 0.65 0.60 0.54 0.46 0.40 0.38 0.38 0.37 0.41 0.43 0.39 0.32 0.28 0.27 0.26 0.27 0.32"}, "peaks_in_eV_(and_Mb)": {"r²SCAN, whole hole": "533.1 (0.72), 538.1 (0.92), 544.4 (0.43)", "r²SCAN, half a hole": "533.0 (0.72), 538.8 (1.17), 544.2 (0.54)", "LAK, whole hole": "533.1 (0.67), 535.1 (0.69), 537.9 (0.89), 544.4 (0.43)"}, "edge_eV": {"r²SCAN, whole hole": 531.5, "r²SCAN, half a hole": 531.36, "LAK, whole hole": 531.46}, "mean_energy_eV": {"r²SCAN, whole hole": 538.58, "r²SCAN, half a hole": 538.84, "LAK, whole hole": 538.57}}, "absorption_with_the_defect": {"cross-section_in_Mb_at_every_0.5_eV_from_528_eV": {"r²SCAN, whole hole": "0.00 0.00 0.00 0.00 0.00 0.00 0.00 0.00 0.02 0.07 0.15 0.26 0.39 0.52 0.64 0.72 0.77 0.91 1.15 1.30 1.35 1.21 0.99 0.87 0.82 0.87 0.91 0.81 0.65 0.52 0.44 0.37 0.32 0.32 0.35 0.36 0.36 0.35 0.30 0.28 0.27", "r²SCAN, half a hole": "0.00 0.00 0.00 0.00 0.00 0.00 0.00 0.01 0.05 0.10 0.17 0.25 0.37 0.50 0.52 0.48 0.52 0.63 0.73 0.84 1.02 1.19 1.26 1.22 1.17 1.26 1.28 1.17 1.00 0.85 0.70 0.54 0.46 0.47 0.47 0.47 0.46 0.41 0.36 0.34 0.31", "LAK, whole hole": "0.00 0.00 0.00 0.00 0.00 0.00 0.00 0.00 0.02 0.06 0.14 0.24 0.35 0.48 0.61 0.72 0.79 0.91 1.16 1.29 1.31 1.19 0.97 0.84 0.79 0.81 0.87 0.82 0.67 0.53 0.44 0.38 0.33 0.32 0.34 0.35 0.36 0.35 0.31 0.27 0.27"}, "peaks_in_eV_(and_Mb)": {"r²SCAN, whole hole": "537.9 (1.35), 540.9 (0.91), 546.1 (0.36)", "r²SCAN, half a hole": "534.8 (0.53), 539.1 (1.26), 540.8 (1.29)", "LAK, whole hole": "537.9 (1.31), 541.1 (0.87), 546.2 (0.36)"}, "edge_eV": {"r²SCAN, whole hole": 533.46, "r²SCAN, half a hole": 533.48, "LAK, whole hole": 533.56}, "mean_energy_eV": {"r²SCAN, whole hole": 539.49, "r²SCAN, half a hole": 540.21, "LAK, whole hole": 539.52}}, "change_from_the_perfect_film_eV": {"edge": {"r²SCAN, whole hole": 1.96, "r²SCAN, half a hole": 2.12, "LAK, whole hole": 2.1}, "mean energy": {"r²SCAN, whole hole": 0.91, "r²SCAN, half a hole": 1.37, "LAK, whole hole": 0.95}}, "run_times": ["r²SCAN ground state, with core levels and field gradients, in VASP, 2 runs (174 to 175 atoms): 574 to 795 s each on 16 vCPUs (AMD EPYC, Intel Xeon).", "r²SCAN single point with a core hole, and its absorption at that density, in VASP, 2 runs (174 to 175 atoms): 2,672 to 2,833 s each on 16 vCPUs (AMD EPYC).", "r²SCAN single point with half a core hole, and its absorption at that density, in VASP, 2 runs (174 to 175 atoms): 2,070 to 2,478 s each on 16 vCPUs (AMD EPYC).", "LAK single point with a core hole, and its absorption at that density, in VASP, 2 runs (174 to 175 atoms): 1,731 to 3,138 s each on 16 vCPUs (AMD EPYC).", "LAK ground state, with core levels and field gradients, in VASP, 2 runs (174 to 175 atoms): 831 to 1,025 s each on 16 vCPUs (AMD EPYC)."]}